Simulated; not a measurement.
{"formula": "CsTeSe3", "space_group": "P2_1/c", "property": "doping limits", "method": {"name": "r²SCAN+rVV10 supercells of the charged native defects, at one k-point, corrected for their size, and set against HSE06's band edges", "program": "VASP 6.6.1, with our DFT code for the band edges and the permittivity, and pydefect 0.10.1 for the correction", "known_error": "Where two crystals' limits differed by 0.75 eV or more, the one with the lower value had reached the higher measured carrier density in 26 of 26 p-type pairs, mostly against three oxides, and 36 of 47 n-type ones, and in wide gaps the limits can be too hopeful by 0.7 eV or more."}, "notes": ["A limit is the Fermi level at which the first of these native defects costs nothing, and says nothing of whether a dopant dissolves or is shallow.", "The remaining notes are on the crystal's structure and ground state.", "Without spin–orbit coupling, a narrow gap in r²SCAN+rVV10 of a compound of Sb, Te, Hg or Tl can be too wide as well as too narrow."], "values": {"host_band_gap_eV": 1.3, "p_type_limit_above_valence_band_eV": -0.65, "n_type_limit_below_conduction_band_eV": null, "growth_for_these_limits": "the best for each doping"}, "structure": {"cell": {"a": 7.44, "b": 6.756, "c": 13.426, "beta": 95.66}, "sites": [["Cs", "4e", 0.1384, 0.1104, 0.3568], ["Te", "4e", 0.3762, 0.5663, 0.6246], ["Se", "4e", 0.1151, 0.5975, 0.4678], ["Se", "4e", 0.3469, 0.0059, 0.7095], ["Se", "4e", 0.4528, 0.1982, 0.5798]], "relaxed_in": "r²SCAN+rVV10", "starting_structure": "a calculated one from the Materials Project"}, "ground_state": {"method": "r²SCAN+rVV10", "program": "our DFT code", "energy_above_hull_meV_per_atom": 0, "magnetic_order": "none"}, "notes_on_the_results": {"notes": ["The limits are from vacancies of Cs, Te and Se; interstitial Cs, Te and Se; the antisites Cs on Te, Cs on Se, Te on Cs, Te on Se, Se on Cs and Se on Te. Net charges are in brackets, with any spin. The elements' usual charges are no guide here, so each is taken with its electrons paired at growing charges of both signs, up to one that is too great for it, and beyond 4 only as far as its ions' full charges lead. One that involves only Cs keeps its usual charge, though. Unpaired electrons are tried where one of those states has a level for them. A listed state needn't be the defect's stable one anywhere in the gap, and at a high charge may include carriers that the host traps beside it. A defect that rebuilds its bonds in a way that wasn't calculated may cost less, which would make a limit too hopeful. The supercell has 60 atoms, and its images lie 10.1 Å apart. There, at one mean-value k-point, away from Γ, VASP relaxed 171 defect structures with PBEsol, and then, with r²SCAN+rVV10, each defect's best at each charge that it held. A relaxation stops, often at its first step in the second functional, once it is predicted to gain under 4 meV more in the first or 8 meV in the second, and that gain is counted. One that runs out of steps may have up to 50 meV left. The size correction (after Kumagai and Oba) uses a static permittivity of 8 to 23 by axis.", "Aligned by the mean electrostatic potential, HSE06's valence-band top lies 0.18 eV below r²SCAN+rVV10's, and its conduction-band bottom 0.24 eV above r²SCAN+rVV10's, whose gap is 0.89 eV with the supercell's settings. These values leave out spin–orbit coupling, which narrows the ground state's gap by 0.02 eV. The chemical potentials are bounded by the crystal's competing phases, calculated in our DFT code with r²SCAN+rVV10 at 0 K. Any lower form of its own formula is ignored.", "p-type limit: −0.65 eV, counted from the valence-band top into the gap, and so inside the band. Only with the Fermi level there would the Se vacancy (3+, spin 1/2) and the Se vacancy (4+) cost nothing. This is in the growth that favours p-type doping most, with chemical potentials, counted from the elements at 0 K, of −2.61 eV for Cs, −0.23 eV for Te and 0.00 eV for Se, in equilibrium with elemental Se and solid Cs₂TeSe₄ (structure by analogy).", "In that growth, with the Fermi level at the valence-band top, the formation energies, in the order in which the donors would pin it, are 1.94 eV for the Se vacancy (3+, spin 1/2), 2.60 eV for the Se vacancy (4+), 2.15 eV for Se on Cs (3+), 2.31 eV for interstitial Se (3+, spin 1/2), 3.09 eV for interstitial Se (4+), 3.90 eV for Te on Cs (5+), 3.16 eV for Te on Cs (4+, spin 1/2), 1.59 eV for Se on Cs (2+, spin 1/2), 2.42 eV for Te on Cs (3+, spin 1), 3.30 eV for interstitial Te (4+), 1.67 eV for interstitial Se (2+), 1.69 eV for the Se vacancy (2+), 2.61 eV for interstitial Te (3+, spin 1/2), 1.82 eV for Te on Cs (2+, spin 1/2), 2.81 eV for Cs on Se (3+), 2.14 eV for interstitial Te (2+), 2.19 eV for Cs on Se (2+, spin 1/2), 1.10 eV for Se on Cs (+), 1.18 eV for the Se vacancy (+, spin 1/2), 1.19 eV for interstitial Se (+, spin 1/2), 1.34 eV for Te on Cs (+), 1.65 eV for Cs on Se (+), 1.76 eV for interstitial Te (+, spin 1/2) and 1.98 eV for interstitial Cs (+). Where a defect costs more at a greater charge, by these energies it never takes that charge with the Fermi level in the gap. Around the Se vacancy (3+, spin 1/2), one Se atom nearby moves 1.1 Å away from the site, and then has 1 Se at 2.42 Å and 1 Te at 2.90 Å.", "n-type limit: not settled, since the whole cell rearranged around the Te vacancy (4−), the Te vacancy (6−), interstitial Se (4−), Cs on Te (5−), one form of Cs on Se (3−), Se on Te (6−) and Se on Te (8−), which might pin first. The structures that did settle put it at 0.35 eV or more, counted from the conduction-band bottom into the gap. With the Fermi level at that value, the Cs vacancy (−), the Te vacancy (2−) and Te on Se (2−) cost nothing. This is with chemical potentials, counted from the elements at 0 K, of −2.57 eV for Cs, −0.08 eV for Te and −0.06 eV for Se.", "In that growth, with the Fermi level at the conduction-band bottom, the formation energies, in the order in which the acceptors would pin it, are −0.35 eV for the Cs vacancy (−), −0.70 eV for the Te vacancy (2−), −0.70 eV for Te on Se (2−), −1.37 eV for Te on Se (4−), −0.54 eV for the Se vacancy (2−), −1.04 eV for the Se vacancy (4−), −0.74 eV for Se on Te (3−, spin 1/2), −0.48 eV for Se on Te (2−), −0.87 eV for Se on Te (4−), −0.63 eV for the Se vacancy (3−, spin 1/2), −0.46 eV for Te on Cs (3−), −0.19 eV for interstitial Se (2−), −0.25 eV for Se on Cs (3−), −0.19 eV for Cs on Te (3−), 0.00 eV for Se on Te (−, spin 1/2), 0.13 eV for Te on Cs (2−, spin 1/2), 0.27 eV for interstitial Te (4−), 0.11 eV for the Se vacancy (−, spin 1/2), 0.13 eV for Te on Cs (−), 0.43 eV for Cs on Se (3−), 0.16 eV for the Te vacancy (−, spin 1/2), 0.33 eV for interstitial Te (2−), 0.42 eV for Cs on Te (2−, spin 1/2), 0.52 eV for Se on Cs (2−, spin 1/2), 0.78 eV for interstitial Te (3−, spin 1/2), 0.41 eV for Se on Cs (−), 0.52 eV for Cs on Te (−), 0.57 eV for interstitial Se (−, spin 1/2), 1.21 eV for Cs on Se (−) and 1.27 eV for interstitial Te (−, spin 1/2). Where a defect costs more at a greater charge, by these energies it never takes that charge with the Fermi level in the gap. Around the Cs vacancy (−), its 8 nearest Se (at first 3.62 to 4.09 Å away) move by under 0.05 Å on average, and its 2 nearest Te (at first 3.92 to 4.21 Å away) move about 0.05 Å inwards.", "The Te vacancy (2+), the Te vacancy (+), interstitial Te (6+), interstitial Te (5+), Cs on Te (+), Te on Se (2+), Te on Se (+), Se on Te (2+) and Se on Te (+) are left out, since each doesn't hold that charge here, and takes electrons from the valence band or from distant atoms. Whether a defect holds a charge was tested only in PBEsol or r²SCAN, so a state that is left out might be held with the Fermi level between r²SCAN's band edge and HSE06's. The p-type limit lies beyond r²SCAN's own band edge, so such a state could pin the Fermi level sooner. A hole or an electron in a wide orbital that is made of a band's own states is taken to move with that band's edge from r²SCAN to HSE06. The formation energies above include that change, which is 0.35 eV for the Se vacancy (2+), 0.35 eV for the Se vacancy (4+), 0.18 eV for the Se vacancy (+, spin 1/2), 0.18 eV for the Se vacancy (3+, spin 1/2), 0.35 eV for interstitial Te (2+), 0.35 eV for interstitial Te (4+), 0.18 eV for interstitial Te (+, spin 1/2), 0.18 eV for interstitial Te (3+, spin 1/2), 0.35 eV for interstitial Se (2+), 0.70 eV for interstitial Se (4+), 0.18 eV for interstitial Se (+, spin 1/2), 0.53 eV for interstitial Se (3+, spin 1/2), 0.35 eV for Cs on Se (3+), 0.18 eV for Cs on Se (2+, spin 1/2), 0.18 eV for Te on Cs (3+, spin 1), 0.35 eV for Te on Cs (5+), 0.53 eV for Te on Cs (4+, spin 1/2), 0.35 eV for Se on Cs (3+), 0.18 eV for Se on Cs (2+, spin 1/2) and 0.24 eV for Se on Cs (2−, spin 1/2)."]}, "run_times": {"this_property": ["Our DFT code, r²SCAN single point (20 atoms, 18 k-points): 13 s on 4 vCPUs (Intel Xeon 6975P-C).", "Our DFT code, r²SCAN single point (20 atoms, 60 k-points): 12 s on 16 vCPUs (AMD EPYC).", "Our DFT code, r²SCAN single point with band energies, 4 runs (20 atoms): from 16 s (18 k-points, bands at 10 k-points) to 97 s (18 k-points, bands at 26 k-points) on 4 vCPUs, summing to 4.0 min.", "Our DFT code, HSE06 single point with band energies (20 atoms, 24 k-points, bands at 3 k-points): 6.1 min on 32 vCPUs (Intel Xeon).", "Our DFT code, r²SCAN DFPT Γ-point phonons, permittivity and Born charges with their ground state (20 atoms, 36 k-points, further k-points of its own for the field's response): 4.0 min on 16 vCPUs (AMD EPYC).", "pydefect, finite-size charge corrections, 226 runs: 2 to 4 s each on 4 vCPUs (AMD EPYC), summing to 11 min.", "Its runs, timed or not, include those on the perfect crystal, and any on an element, but not those behind its hull of competing phases."]}}